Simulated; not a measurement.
{"formula": "CrRh4CuGa2", "space_group": "P4/mmm", "property": "altermagnetism and spin splitting", "method": {"name": "r²SCAN", "program": "dft", "known_error": "Its classing of a given order agreed with a second analysis for all 137 antiferromagnets in our tests, so it is as sure as the calculated order and structure."}, "notes": ["In the calculated order, spins are opposed in half of the Cr–Cr pairs at 4.21 Å and in all at 5.95 Å. The real crystal's pattern can be another.", "The remaining notes are on the crystal's structure and ground state.", "r²SCAN can give a metal moments that are too large, or that the real one lacks, and can choose the wrong order."], "values": {"is_altermagnet": false, "largest_spin_moment_within_a_sphere_μB": 2.63}, "structure": {"cell": {"a": 4.205, "c": 6.003}, "sites": [["Cr", "1a", 0, 0, 0], ["Rh", "4i", 0, 0.5, 0.2491], ["Cu", "1d", 0.5, 0.5, 0.5], ["Ga", "1b", 0, 0, 0.5], ["Ga", "1c", 0.5, 0.5, 0]], "relaxed_in": "r²SCAN", "starting_structure": "a calculated one from the Open Quantum Materials Database"}, "ground_state": {"method": "r²SCAN", "program": "dft", "energy_above_hull_meV_per_atom": 0, "magnetic_order": "antiferromagnetic"}, "notes_on_the_results": {"notes": ["It isn't an altermagnet, since a translation takes one spin's atoms to the other's, which makes the two spins' bands the same at every k-point. None of the orders that were searched is one."]}}